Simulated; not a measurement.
{"material": "amorphous Y₅₉Si₄₁ oxide", "nominal_atomic_percent": {"O": 63.03, "Si": 15.16, "Y": 21.81}, "how_its_cells_were_made": "The learned potential PET-MAD-S 1.6 cooled 6 melts of about 100 atoms (starting temperature 4000 to 4400 K) at 87 to 96 K/ps, with its pressure corrected to DFT's, to 45% of their starting temperature, and then to 300 K in a few ps. VASP, in r²SCAN+rVV10 without spin, then relaxed each glass's atoms and volume at 0 K. Springs kept the hot anions from pairing. So fast a quench leaves more disorder than a real glass has, and the composition may really crystallise or unmix.", "cell": "Number 5 of 6. One cell's values scatter about the glass's.", "atoms_in_the_cell": {"O": 63, "Si": 15, "Y": 22}, "structure": {"method": "A learned potential's quench, last relaxed in r²SCAN+rVV10 by our DFT code.", "cubic_cell_side_angstrom": 11.004, "positions_angstrom": {"O": [[8.93, 5.2, 2.58], [2.92, 6.79, 9.58], [6.45, 7.93, 1.26], [9.42, 5.0, 4.94], [2.94, 4.34, 2.4], [0.84, 4.19, 4.04], [7.45, 8.6, 9.65], [5.42, 2.64, 9.87], [7.45, 0.33, 10.83], [2.97, 7.62, 1.05], [7.05, 8.51, 7.13], [2.39, 6.61, 6.89], [3.6, 1.82, 1.26], [3.56, 4.06, 4.9], [2.89, 2.67, 7.83], [2.41, 10.8, 2.72], [5.04, 8.55, 8.84], [4.1, 0.64, 5.88], [6.24, 10.2, 5.15], [0.45, 5.88, 1.24], [9.87, 10.81, 10.73], [2.14, 6.72, 4.18], [8.55, 2.96, 6.64], [0.97, 1.05, 8.56], [2.39, 8.97, 5.35], [0.18, 7.31, 5.67], [9.68, 2.6, 3.03], [1.05, 1.69, 1.39], [6.5, 5.41, 3.04], [7.77, 6.74, 4.76], [8.85, 1.61, 8.91], [0.93, 1.84, 6.06], [5.99, 3.65, 7.11], [4.52, 9.8, 0.92], [1.72, 10.55, 10.76], [9.64, 9.49, 7.57], [4.04, 0.38, 9.62], [9.26, 10.42, 2.43], [0.21, 10.56, 4.05], [1.66, 3.96, 10.29], [6.65, 10.36, 2.08], [5.52, 1.45, 3.67], [0.6, 6.06, 8.73], [4.86, 8.57, 3.29], [9.12, 2.18, 0.53], [6.54, 1.5, 6.04], [0.15, 8.42, 10.81], [8.31, 5.88, 7.81], [7.04, 4.85, 10.11], [8.95, 9.2, 4.93], [4.74, 5.03, 9.02], [2.39, 2.13, 3.68], [10.1, 4.38, 10.12], [6.48, 10.82, 8.19], [9.16, 7.32, 0.99], [0.37, 3.6, 7.94], [0.32, 8.19, 2.36], [4.96, 4.76, 0.63], [1.65, 8.64, 8.35], [8.94, 0.74, 4.73], [7.18, 3.72, 4.57], [5.25, 6.45, 6.49], [6.49, 2.57, 1.5]], "Si": [[5.58, 9.14, 1.94], [2.4, 3.82, 3.82], [0.49, 4.53, 9.32], [6.46, 9.25, 8.55], [1.31, 2.28, 7.56], [7.96, 5.24, 4.02], [9.62, 10.37, 4.06], [5.5, 0.62, 5.03], [8.83, 1.07, 10.41], [5.51, 4.21, 10.19], [7.06, 3.06, 6.06], [10.8, 7.39, 0.98], [1.87, 7.06, 8.43], [2.42, 1.37, 2.23], [1.79, 7.48, 5.59]], "Y": [[2.82, 5.59, 0.51], [8.15, 9.32, 0.59], [8.11, 10.69, 6.57], [2.68, 8.47, 2.91], [7.92, 1.39, 2.56], [8.55, 3.86, 8.68], [3.31, 9.02, 10.24], [5.2, 3.62, 2.79], [0.32, 10.4, 1.46], [2.05, 0.16, 5.06], [6.02, 7.95, 5.13], [5.44, 0.87, 0.43], [0.09, 9.98, 9.06], [9.16, 7.49, 6.56], [6.35, 6.53, 8.39], [10.51, 3.59, 1.36], [4.94, 1.45, 7.97], [3.99, 4.8, 6.9], [7.37, 5.95, 1.14], [2.33, 1.56, 10.27], [10.15, 2.89, 5.04], [10.88, 6.17, 3.71]]}}, "density": {"method": "The volume that VASP's r²SCAN+rVV10 gave after the learned potential's quench.", "known_error": "It was 4% from the measured density (root mean square) in 45 oxide glasses and dense films.", "g_per_cm3": 4.22}, "thermal_conductivity": {"method": "Calculated by the harmonic theory of Allen and Feldman, in r²SCAN+rVV10 without spin, by our plane-wave PAW DFT code. That relaxed the cell's atoms again at its volume, to 0.003 eV/Å, and found its force constants by perturbation theory, at 500 eV and Γ. They were interpolated to 4×4×4 wavevectors, with the long-ranged forces of the Born charges. A mode's diffusivity sums its couplings to the others by the heat flux, and we gave that sum's delta function a Gaussian's standard deviation of 1.2 meV, which is four spacings of the lower half of the modes. The modes have Bose–Einstein statistics, and the structure is frozen at every temperature. Anharmonicity, the long free paths of sound waves, any electrons' heat and a film's interfaces are left out.", "known_error": "It usually reads low, and it failed its check on films. For about 55 bulk oxide glasses at room temperature, it gave a median 0.8 of the measured value, and 0.65 to 1.1 for eight in ten. About a quarter of those were measured as diffusivities, which we multiplied by our own heat capacities. For 19 oxide and nitride films the median was 0.8 too, but that range was 0.5 to 1.6, and it predicted the changes between one laboratory's films no better than assuming none. In–Zn and In–Ga–Zn oxides read 0.45 to 0.75, and no oxide of Hf or Zr could be checked. Other temperatures are nearly unchecked, and the cold values can be much lower still, as Si₃N₄'s was at 100 K.", "at_300_k_w_per_m_k": 0.749, "along_x_y_and_z_at_300_k_w_per_m_k": [0.708, 0.778, 0.761], "by_temperature_w_per_m_k": {"100 K": 0.42, "150 K": 0.556, "200 K": 0.645, "250 K": 0.705, "300 K": 0.749, "400 K": 0.806, "500 K": 0.839, "600 K": 0.86}}, "dielectric_response": {"method": "Perturbation theory in r²SCAN+rVV10 by our DFT code, on a shifted 2×2×2 mesh, with the ions' part from the harmonic modes at Γ. One soft mode can dominate that part in a cell.", "known_error": "These weren't themselves checked against measurements. In 356 oxide cells both constants were a median 2% above those of a method in VASP, whose static constant erred by about 25% against measured oxides. That one was 1.6 to 1.8 times too high for five of nine films with much La or Zr, and only 0.4 to 0.6 of the four highest measured constants, those of Nb₂O₅, SrTa₂O₆, LaLuO₃ and a bismuth borate.", "electronic_dielectric_constant": 3.26, "static_dielectric_constant": 11.8, "mean_born_charges_e": {"O": -2.05, "Si": 3.18, "Y": 3.7}}, "run_times": ["r²SCAN+rVV10 relaxation, perturbation theory with a field and Allen–Feldman sums in our DFT code (100 atoms): 466 s on 16 vCPUs (AMD EPYC)."]}